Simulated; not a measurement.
{"formula": "CaMg2(SO4)3", "space_group": "P6_3/m", "property": "infrared spectrum", "method": {"name": "r²SCAN, from the harmonic vibrations at Γ and the Born charges", "program": "dft", "known_error": "In our tests of r²SCAN on 200 measured infrared and Raman lines of 41 crystals, half of the frequencies were within 1.6% and nine in ten within 7%, soft ones worst, but no intensity was compared with a measurement."}, "notes": ["By symmetry, the optical modes are 10Ag + 7E1g + 10E2g, seen in Raman spectra alone; 7Au + 10E1u, seen in infrared spectra alone; and 7Bg + 11Bu + 8E2u, seen in neither.", "Only a few kinds of bond are examined in naming a mode's motion, so it may also stretch others.", "An imaginary frequency means that in r²SCAN the crystal would distort along that vibration.", "The lines are at their harmonic, transverse frequencies, and a negative one is imaginary. Stability away from Γ wasn't calculated. Intensities are areas, averaged over directions and for a mole of the formula as it's written. A relative one has the largest as 100, and is null where symmetry forbids the line. Brackets give the direction of the field that is absorbed. Only the main shares of the kinetic energy are given.", "The remaining notes are on the crystal's structure and ground state.", "The gap in r²SCAN is typically 20 to 30% too narrow, by our tests."], "values": {"infrared_active_lines": 17, "strongest_line_cm-1": null, "as_calculated_for_the_unstable_structure": {"strongest_line_cm-1": 1087, "its_intensity_km_per_mol": 3226, "total_intensity_km_per_mol": 11086, "highest_polar_longitudinal_frequency_cm-1": 1295, "lines": [{"frequency_cm-1": -67, "symmetry": "E2u", "relative_intensity": null, "raman_active": false, "kinetic_energy": "O 53%, Ca 40%"}, {"frequency_cm-1": 97, "symmetry": "E1g", "relative_intensity": null, "raman_active": true, "kinetic_energy": "O 89%", "motion": "turns SO₄ groups"}, {"frequency_cm-1": 106, "symmetry": "E2u", "relative_intensity": null, "raman_active": false, "kinetic_energy": "O 63%, S 20%, Ca 17%", "motion": "shifts SO₄ groups"}, {"frequency_cm-1": 113, "symmetry": "Bg", "relative_intensity": null, "raman_active": false, "kinetic_energy": "O 86%", "motion": "turns SO₄ groups"}, {"frequency_cm-1": 127, "symmetry": "E2g", "relative_intensity": null, "raman_active": true, "kinetic_energy": "O 72%, S 19%", "motion": "shifts SO₄ groups"}, {"frequency_cm-1": 138, "symmetry": "Bu", "relative_intensity": null, "raman_active": false, "kinetic_energy": "O 78%, S 19%"}, {"frequency_cm-1": 138, "symmetry": "E1u (⊥ c)", "relative_intensity": 8, "raman_active": false, "kinetic_energy": "Ca 60%, O 38%"}, {"frequency_cm-1": 154, "symmetry": "Au (∥ c)", "relative_intensity": 2, "raman_active": false, "kinetic_energy": "O 54%, Ca 43%"}, {"frequency_cm-1": 155, "symmetry": "E1g", "relative_intensity": null, "raman_active": true, "kinetic_energy": "O 69%, Mg 16%, S 15%"}, {"frequency_cm-1": 160, "symmetry": "E2g", "relative_intensity": null, "raman_active": true, "kinetic_energy": "O 72%, S 25%", "motion": "shifts SO₄ groups"}, {"frequency_cm-1": 163, "symmetry": "Ag", "relative_intensity": null, "raman_active": true, "kinetic_energy": "O 84%", "motion": "turns SO₄ groups"}, {"frequency_cm-1": 172, "symmetry": "Bg", "relative_intensity": null, "raman_active": false, "kinetic_energy": "O 89%", "motion": "turns SO₄ groups"}, {"frequency_cm-1": 179, "symmetry": "Ag", "relative_intensity": null, "raman_active": true, "kinetic_energy": "O 62%, S 32%", "motion": "shifts SO₄ groups"}, {"frequency_cm-1": 181, "symmetry": "Bu", "relative_intensity": null, "raman_active": false, "kinetic_energy": "O 73%, S 20%", "motion": "shifts SO₄ groups"}, {"frequency_cm-1": 184, "symmetry": "E1u (⊥ c)", "relative_intensity": 0, "raman_active": false, "kinetic_energy": "O 65%, S 26%", "motion": "shifts SO₄ groups"}, {"frequency_cm-1": 191, "symmetry": "E2u", "relative_intensity": null, "raman_active": false, "kinetic_energy": "Ca 37%, O 35%, Mg 20%"}, {"frequency_cm-1": 192, "symmetry": "Au (∥ c)", "relative_intensity": 2, "raman_active": false, "kinetic_energy": "O 89%", "motion": "turns SO₄ groups"}, {"frequency_cm-1": 192, "symmetry": "E1g", "relative_intensity": null, "raman_active": true, "kinetic_energy": "O 81%", "motion": "turns SO₄ groups"}, {"frequency_cm-1": 215, "symmetry": "Ag", "relative_intensity": null, "raman_active": true, "kinetic_energy": "O 81%, S 18%", "motion": "shifts SO₄ groups"}, {"frequency_cm-1": 218, "symmetry": "Bu", "relative_intensity": null, "raman_active": false, "kinetic_energy": "O 64%, S 24%", "motion": "shifts SO₄ groups"}, {"frequency_cm-1": 220, "symmetry": "E2g", "relative_intensity": null, "raman_active": true, "kinetic_energy": "O 81%, S 18%"}, {"frequency_cm-1": 221, "symmetry": "E2u", "relative_intensity": null, "raman_active": false, "kinetic_energy": "O 92%", "motion": "turns SO₄ groups"}, {"frequency_cm-1": 236, "symmetry": "E1u (⊥ c)", "relative_intensity": 11, "raman_active": false, "kinetic_energy": "O 69%, Ca 22%"}, {"frequency_cm-1": 249, "symmetry": "Au (∥ c)", "relative_intensity": 0, "raman_active": false, "kinetic_energy": "O 47%, Ca 36%, Mg 17%"}, {"frequency_cm-1": 253, "symmetry": "Bg", "relative_intensity": null, "raman_active": false, "kinetic_energy": "O 55%, S 24%, Mg 21%"}, {"frequency_cm-1": 285, "symmetry": "Bu", "relative_intensity": null, "raman_active": false, "kinetic_energy": "Ca 73%, O 22%"}, {"frequency_cm-1": 291, "symmetry": "Bg", "relative_intensity": null, "raman_active": false, "kinetic_energy": "Mg 61%, O 36%", "motion": "stretches Mg–O"}, {"frequency_cm-1": 305, "symmetry": "E2u", "relative_intensity": null, "raman_active": false, "kinetic_energy": "Mg 70%, O 27%", "motion": "stretches Mg–O"}, {"frequency_cm-1": 319, "symmetry": "E1g", "relative_intensity": null, "raman_active": true, "kinetic_energy": "Mg 67%, O 31%", "motion": "stretches Mg–O"}, {"frequency_cm-1": 322, "symmetry": "Au (∥ c)", "relative_intensity": 24, "raman_active": false, "kinetic_energy": "Mg 53%, O 33%", "motion": "stretches Mg–O"}, {"frequency_cm-1": 334, "symmetry": "E1u (⊥ c)", "relative_intensity": 39, "raman_active": false, "kinetic_energy": "Mg 75%, O 19%", "motion": "stretches Mg–O"}, {"frequency_cm-1": 344, "symmetry": "E2g", "relative_intensity": null, "raman_active": true, "kinetic_energy": "Mg 78%, O 21%", "motion": "stretches Mg–O"}, {"frequency_cm-1": 357, "symmetry": "Ag", "relative_intensity": null, "raman_active": true, "kinetic_energy": "Mg 86%", "motion": "stretches Mg–O"}, {"frequency_cm-1": 404, "symmetry": "Bu", "relative_intensity": null, "raman_active": false, "kinetic_energy": "Mg 90%", "motion": "stretches Mg–O"}, {"frequency_cm-1": 445, "symmetry": "E1u (⊥ c)", "relative_intensity": 0, "raman_active": false, "kinetic_energy": "O 99%", "motion": "bends SO₄ groups"}, {"frequency_cm-1": 462, "symmetry": "Bu", "relative_intensity": null, "raman_active": false, "kinetic_energy": "O 98%", "motion": "bends SO₄ groups"}, {"frequency_cm-1": 463, "symmetry": "Ag", "relative_intensity": null, "raman_active": true, "kinetic_energy": "O 99%", "motion": "bends SO₄ groups"}, {"frequency_cm-1": 463, "symmetry": "E2g", "relative_intensity": null, "raman_active": true, "kinetic_energy": "O 93%", "motion": "bends SO₄ groups"}, {"frequency_cm-1": 471, "symmetry": "E2u", "relative_intensity": null, "raman_active": false, "kinetic_energy": "O 99%", "motion": "bends SO₄ groups"}, {"frequency_cm-1": 477, "symmetry": "Au (∥ c)", "relative_intensity": 1, "raman_active": false, "kinetic_energy": "O 94%", "motion": "bends SO₄ groups"}, {"frequency_cm-1": 487, "symmetry": "E1g", "relative_intensity": null, "raman_active": true, "kinetic_energy": "O 98%", "motion": "bends SO₄ groups"}, {"frequency_cm-1": 499, "symmetry": "Bg", "relative_intensity": null, "raman_active": false, "kinetic_energy": "O 99%", "motion": "bends SO₄ groups"}, {"frequency_cm-1": 603, "symmetry": "E2g", "relative_intensity": null, "raman_active": true, "kinetic_energy": "O 75%, S 25%", "motion": "bends SO₄ groups"}, {"frequency_cm-1": 607, "symmetry": "E1u (⊥ c)", "relative_intensity": 9, "raman_active": false, "kinetic_energy": "O 74%, S 25%", "motion": "bends SO₄ groups"}, {"frequency_cm-1": 612, "symmetry": "Bu", "relative_intensity": null, "raman_active": false, "kinetic_energy": "O 72%, S 28%", "motion": "bends SO₄ groups"}, {"frequency_cm-1": 616, "symmetry": "Ag", "relative_intensity": null, "raman_active": true, "kinetic_energy": "O 74%, S 24%", "motion": "bends SO₄ groups"}, {"frequency_cm-1": 618, "symmetry": "E2g", "relative_intensity": null, "raman_active": true, "kinetic_energy": "O 75%, S 23%", "motion": "bends SO₄ groups"}, {"frequency_cm-1": 621, "symmetry": "E1u (⊥ c)", "relative_intensity": 2, "raman_active": false, "kinetic_energy": "O 73%, S 23%", "motion": "bends SO₄ groups"}, {"frequency_cm-1": 623, "symmetry": "Bu", "relative_intensity": null, "raman_active": false, "kinetic_energy": "O 75%, S 23%", "motion": "bends SO₄ groups"}, {"frequency_cm-1": 625, "symmetry": "Ag", "relative_intensity": null, "raman_active": true, "kinetic_energy": "O 72%, S 25%", "motion": "bends SO₄ groups"}, {"frequency_cm-1": 657, "symmetry": "Au (∥ c)", "relative_intensity": 11, "raman_active": false, "kinetic_energy": "O 72%, S 27%", "motion": "bends SO₄ groups"}, {"frequency_cm-1": 666, "symmetry": "E1g", "relative_intensity": null, "raman_active": true, "kinetic_energy": "O 74%, S 23%", "motion": "bends SO₄ groups"}, {"frequency_cm-1": 670, "symmetry": "E2u", "relative_intensity": null, "raman_active": false, "kinetic_energy": "O 73%, S 24%", "motion": "bends SO₄ groups"}, {"frequency_cm-1": 684, "symmetry": "Bg", "relative_intensity": null, "raman_active": false, "kinetic_energy": "O 79%, S 18%", "motion": "bends SO₄ groups"}, {"frequency_cm-1": 1025, "symmetry": "E1u (⊥ c)", "relative_intensity": 8, "raman_active": false, "kinetic_energy": "O 95%", "motion": "stretches S–O symmetrically"}, {"frequency_cm-1": 1025, "symmetry": "E2g", "relative_intensity": null, "raman_active": true, "kinetic_energy": "O 91%", "motion": "stretches S–O"}, {"frequency_cm-1": 1038, "symmetry": "Bu", "relative_intensity": null, "raman_active": false, "kinetic_energy": "O 98%", "motion": "stretches S–O symmetrically"}, {"frequency_cm-1": 1041, "symmetry": "Ag", "relative_intensity": null, "raman_active": true, "kinetic_energy": "O 98%", "motion": "stretches S–O symmetrically"}, {"frequency_cm-1": 1087, "symmetry": "E2g", "relative_intensity": null, "raman_active": true, "kinetic_energy": "O 61%, S 39%", "motion": "stretches S–O antisymmetrically"}, {"frequency_cm-1": 1087, "symmetry": "E1u (⊥ c)", "relative_intensity": 100, "raman_active": false, "kinetic_energy": "O 56%, S 43%", "motion": "stretches S–O antisymmetrically"}, {"frequency_cm-1": 1137, "symmetry": "Bu", "relative_intensity": null, "raman_active": false, "kinetic_energy": "O 58%, S 42%", "motion": "stretches S–O antisymmetrically"}, {"frequency_cm-1": 1144, "symmetry": "Ag", "relative_intensity": null, "raman_active": true, "kinetic_energy": "O 59%, S 40%", "motion": "stretches S–O antisymmetrically"}, {"frequency_cm-1": 1147, "symmetry": "E2g", "relative_intensity": null, "raman_active": true, "kinetic_energy": "O 59%, S 41%", "motion": "stretches S–O antisymmetrically"}, {"frequency_cm-1": 1152, "symmetry": "E1u (⊥ c)", "relative_intensity": 56, "raman_active": false, "kinetic_energy": "O 60%, S 40%", "motion": "stretches S–O antisymmetrically"}, {"frequency_cm-1": 1184, "symmetry": "E1g", "relative_intensity": null, "raman_active": true, "kinetic_energy": "O 58%, S 42%", "motion": "stretches S–O antisymmetrically"}, {"frequency_cm-1": 1185, "symmetry": "E2u", "relative_intensity": null, "raman_active": false, "kinetic_energy": "O 58%, S 42%", "motion": "stretches S–O antisymmetrically"}, {"frequency_cm-1": 1205, "symmetry": "Ag", "relative_intensity": null, "raman_active": true, "kinetic_energy": "O 58%, S 42%", "motion": "stretches S–O antisymmetrically"}, {"frequency_cm-1": 1206, "symmetry": "Au (∥ c)", "relative_intensity": 69, "raman_active": false, "kinetic_energy": "O 60%, S 40%", "motion": "stretches S–O antisymmetrically"}, {"frequency_cm-1": 1245, "symmetry": "Bu", "relative_intensity": null, "raman_active": false, "kinetic_energy": "O 59%, S 41%", "motion": "stretches S–O antisymmetrically"}, {"frequency_cm-1": 1259, "symmetry": "Bg", "relative_intensity": null, "raman_active": false, "kinetic_energy": "O 56%, S 44%", "motion": "stretches S–O antisymmetrically"}]}}, "structure": {"cell": {"a": 8.323, "c": 7.381}, "sites": [["Ca", "2b", 0, 0, 0], ["Mg", "4f", "1/3", "2/3", 0.0484], ["S", "6h", 0.3624, 0.033, 0.25], ["O", "6h", 0.0441, 0.203, 0.25], ["O", "6h", 0.1254, 0.5235, 0.25], ["O", "12i", 0.1442, 0.7052, 0.5854]], "relaxed_in": "r²SCAN", "starting_structure": "a calculated one from the Materials Project"}, "ground_state": {"method": "r²SCAN", "program": "dft", "energy_above_hull_meV_per_atom": 6, "magnetic_order": "none"}, "notes_on_the_results": {"notes": ["No line or strength counts as a value, since the structure is unstable.", "The Born charges, as means over directions and each element's atoms, are 2.51 for Ca, 2.35 for Mg, 3.56 for S and −1.49 for O. A line's dipole needn't follow from the mean Born charges, since their principal values run from −2.51 to −0.91 for O."]}, "run_times": {"this_property": ["r²SCAN DFPT Γ-point phonons, permittivity and Born charges with their ground state (36 atoms, 3×3×3 k-mesh, further k-points of its own for the field's response): 94 s on 16 vCPUs (AMD EPYC)."]}}